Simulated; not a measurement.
{"formula": "Rb2LiInP2", "space_group": "Ibam", "property": "spin–orbit splittings at the band edges", "method": {"name": "r²SCAN with spin–orbit coupling", "program": "dft", "known_error": "In our tests on 11 semiconductors with no atom heavier than tellurium, r²SCAN's split-off energies were typically 5% under the measured ones (in Carrier and Wei, arXiv:cond-mat/0403409), while its gaps are usually too narrow, and its spin splittings have had only one test against measurement (Sakano et al., arXiv:1205.3005)."}, "notes": ["The bands, and so the gap, were made self-consistent with spin–orbit coupling, with no atom moved.", "The crystal has an inversion, which with time reversal keeps every level twofold, so no band's spins are split.", "Coordinates of k are in the reciprocal axes of the conventional cell.", "The remaining notes are on the crystal's structure and ground state.", "The gap in r²SCAN+rVV10 is typically 20 to 30% too narrow, by our tests."], "values": {"r²SCAN_gap_without_the_coupling_eV": 1.69, "r²SCAN_gap_with_the_coupling_eV": 1.69, "valence_top_at": "zone-boundary point k = (0, 1, 0)", "conduction_bottom_at": "Γ", "valence_spin_splitting_meV": 0, "valence_spin_splitting_coefficient_α_eV_Å": 0, "conduction_spin_splitting_meV": 0, "conduction_spin_splitting_coefficient_α_eV_Å": 0}, "structure": {"cell": {"a": 6.359, "b": 15.534, "c": 6.466}, "sites": [["Rb", "8j", 0.2317, 0.176, 0], ["Li", "4a", 0, 0, 0.25], ["In", "4b", 0.5, 0, 0.25], ["P", "8j", 0.237, 0.409, 0]], "relaxed_in": "r²SCAN+rVV10", "starting_structure": "a calculated one, made by putting other elements into a structure from the Materials Project or the Crystallography Open Database and relaxing it with the learned potential PET-OMat"}, "ground_state": {"method": "r²SCAN+rVV10", "program": "dft", "energy_above_hull_meV_per_atom": 0, "magnetic_order": "none"}, "notes_on_the_results": {"notes": ["Without the coupling, neither edge is a threefold level that lies clear of the other bands, so no split-off energy is given."]}, "run_times": {"this_property": ["r²SCAN single point, 2 runs (12 atoms): 7 s (32 k-points) and 11 s (120 k-points) on 4 vCPUs (AMD EPYC).", "r²SCAN single point with band energies, 2 runs (12 atoms, 32 k-points): 9 s (bands at 23 k-points) and 14 s (bands at 47 k-points) on 4 vCPUs.", "r²SCAN+SOC single point with band energies (12 atoms, 32 k-points, with a search for the band edges over many further k-points): 18 s on 16 vCPUs (AMD EPYC).", "Together these used 7.5 vCPU-minutes."]}}